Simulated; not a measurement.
{"formula": "Ag6Zn3Al2", "space_group": "R-3m", "property": "optical response and colour of a metal", "method": {"name": "r²SCAN", "program": "dft", "known_error": "In our tests on 21 metals, its reflectance near 633 nm missed the measured one by 4 percentage points in the median, but by 19 to 28 in copper, TiN and AuAl₂, and in an earlier test by 38 in VN."}, "notes": ["The spectrum is that of independent particles, without local fields or spin–orbit coupling. The free electrons' damping isn't calculated, but taken as 0.1 eV. The transitions between bands are smeared by 0.1 eV, and their lifetimes, which would smooth peaks and dips, are left out.", "A reflectance is a flat surface's at normal incidence, and the colour is that of its mirror reflection in daylight. They and ε are means over polarisations. The film is free-standing and has that mean ε, and the sunlight is AM1.5G. The sphere is far smaller than the wavelength, and a value for a range is a mean over photon energy.", "r²SCAN puts the filled d bands of Ag too high, so any transitions from them begin too low, in a true metal by some tenths of an eV.", "The lowest plasmon is taken as the first energy at which ε₁ rises through zero with an ε₂ under 2, or under 5 if that zero is sharp. The strongest peak of energy loss can lie far higher. Over 8 eV ε₁ often grazes zero, so the plasmon can be many eV wide, and another zero could have counted. Its energy hasn't been tested against measurement."], "values": {"unscreened_plasma_energy_of_free_electrons_eV": 7.05, "least_unscreened_plasma_energy_over_polarisations_eV": 6.88, "polarisation_of_plasmon_and_onset": "none, as they are those of the mean ε", "lowest_plasmon_eV": 9.52, "interband_onset_eV": null, "reflectance_percent": {"450 nm": 73, "550 nm": 75, "633 nm": 75, "650 nm": 77}, "permittivity_at_633_nm": {"ε1": -19, "ε2": 16}, "interband_ε2": {"0.5 eV": 122, "0.75 eV": 55, "1 eV": 40, "1.25 eV": 33, "1.5 eV": 22, "2 eV": 15, "3 eV": 8.4, "5 eV": 3.5}, "plasmonic_quality_−ε1/ε2_at_633_nm": 1.2, "colour_CIELAB": {"L*": 89, "a*": 0, "b*": 1, "C*": 1}, "sunlight_absorbed_by_an_opaque_piece_percent": 19, "daylight_through_a_10_nm_film_percent": 24, "width_of_hyperbolic_range_eV": 0.0, "absorption_of_a_small_sphere_in_water_um2_per_um3": {"400 to 700 nm": 12, "700 to 1350 nm": 2.0}, "mean_interband_ε2_from_800_to_2500_nm": 46}, "structure": {"cell": {"a": 2.88, "c": 73.993}, "sites": [["Ag", "6c", 0, 0, 0.09], ["Ag", "6c", 0, 0, 0.183], ["Ag", "6c", 0, 0, 0.3633], ["Zn", "3a", 0, 0, 0], ["Zn", "6c", 0, 0, 0.2735], ["Al", "6c", 0, 0, 0.4537]], "relaxed_in": "r²SCAN", "starting_structure": "a calculated one from the Alexandria database"}, "ground_state": {"method": "r²SCAN", "program": "dft", "energy_above_hull_meV_per_atom": 39, "magnetic_order": "none"}, "notes_on_the_results": {"notes": ["The free electrons' plasma energy is 7.05 eV (6.9 across c and 7.4 along c). With the transitions between bands, the lowest plasmon lies at 9.52 eV, where the mean ε₁ rises through zero and ε₂, with the free electrons' part, is 1.6.", "The mean ε₂ of the transitions between bands is already over 1 at 0.3 eV, the lowest energy that is looked at, so no onset is given. A clear window, in which it stays under 1 just above the plasmon, is looked for only where the plasmon lies under 5 eV.", "At 633 nm, by axis, ε is −25 + 18i across c and −9.3 + 11i along c. Depending on the polarisation, it reflects 80% across c and 65% along c, a contrast of 15 points.", "The absorption of a small sphere of it in water has no strong, clear peak between 0.5 and 5 eV, but rises to 144 μm² per μm³ by 5 eV. The sphere's plasmon needs ε₁ near −3.5 and a small ε₂."]}, "run_times": {"this_property": ["r²SCAN single point with independent-particle optics (11 atoms, 484 k-points, 134 bands, k·p interpolation between the k-points): 2.0 min on 4 vCPUs (AMD EPYC)."]}}